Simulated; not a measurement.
{"formula": "WPt5", "space_group": "Cmmm", "property": "relaxed structure and formation energy", "method": {"name": "r²SCAN", "program": "our DFT code", "known_error": "On alloys and other crystals with few anions or none in our tests, it missed measured formation enthalpies by 0.05 eV per atom and volumes by 1.5% on average. Its competing phases and elements may have used any of our builds. Put on one zero, their energies agreed within 0.13 meV per atom in nine of ten, but about one magnetic run in fifty ended in another state."}, "notes": ["A learned potential took the relaxation's first steps, and DFT finished it. No distortion of lower symmetry was looked for, except any that an order of spins or orbitals brings, so the crystal may be unstable against one.", "The values with spin–orbit coupling rest on a further run, with no atom moved. All the others leave it out. In our tests on six compounds, our DFT code and VASP differed by 0.01 eV per atom on average in the coupling's effect on the formation energy.", "The hull is built from a list of measured and predicted phases of these elements, in the same method. Most of those were relaxed by a learned potential and then loosely by DFT, which in a few left the potential's cell as it was.", "In our tests the cohesive energies of 22 transition metals missed by 0.4 eV per atom on average, and a compound carries its elements' errors in proportion.", "The states at the Fermi level are averaged over about 0.1 eV.", "A label such as Pt1 counts that element's sites, in the structure's order.", "The formation energy is relative to bcc W and fcc Pt.", "Our list of phases has no other structure of this formula, so none was compared."], "values": {"formation_energy_eV_per_atom": -0.204, "energy_above_hull_meV_per_atom": 47, "cohesive_energy_eV_per_atom": 6.27, "band_gap_eV": 0.0, "states_at_fermi_level_per_eV_per_atom": 0.83, "unenhanced_sommerfeld_coefficient_mJ_per_K2_per_mol_of_atoms": 1.95, "density_g_per_cm3": 20.94, "volume_Å3_per_atom": 15.32, "magnetic_order": "none", "formation_energy_with_spin_orbit_eV_per_atom": -0.185, "band_gap_with_spin_orbit_eV": 0.0, "states_at_fermi_level_with_spin_orbit_per_eV_per_atom": 0.82, "dimensions_of_bonding": 3, "is_polar": false, "nearest_neighbours_Å": {"W–Pt": 2.7, "Pt–Pt": 2.72}, "neighbours": {"W": "12 Pt (4 at 2.70, 4 at 2.77 and 4 at 2.79 Å) [cuboctahedron]", "Pt1": "8 Pt (4 at 2.72 and 4 at 2.74 Å) and 4 W at 2.79 Å [cuboctahedron]", "Pt2": "2 W at 2.70 Å and 10 Pt at 2.72 to 2.93 Å [cuboctahedron]", "Pt3": "10 Pt at 2.74 to 2.91 Å and 2 W at 2.77 Å [cuboctahedron]"}, "shortest_distances_of_other_pairs_Å": {"W–W": 3.92}, "lowest_mixture_of_other_formulas": [{"formula": "WPt4", "space_group": "I4/m", "share_of_atoms": 0.625, "formation_energy_eV_per_atom": -0.276, "structure_is_by_analogy": true}, {"formula": "WPt8", "space_group": "I4/mmm", "share_of_atoms": 0.375, "formation_energy_eV_per_atom": -0.208, "structure_is_from": "OQMD"}], "energy_above_that_mixture_meV_per_atom": 47}, "structure": {"cell": {"a": 3.917, "b": 11.777, "c": 3.985}, "sites": [["W", "2a", 0, 0, 0], ["Pt", "2c", 0.5, 0, 0.5], ["Pt", "4i", 0, 0.3425, 0], ["Pt", "4j", 0, 0.1629, 0.5]], "relaxed_in": "r²SCAN", "before_relaxation": {"source": "a calculated one from the Alexandria database", "space_group": "Cmmm", "cell": {"a": 3.944, "b": 11.884, "c": 4.014}, "sites": [["W", "2a", 0, 0, 0], ["Pt", "2c", 0.5, 0, 0.5], ["Pt", "4i", 0, 0.342, 0], ["Pt", "4j", 0, 0.163, 0.5]]}}, "notes_on_the_results": {"notes": ["The relaxed crystal is itself among the listed phases, one from Alexandria.", "No lower state came from starting with parallel or opposed spins."]}, "run_times": {"relaxation_and_ground_state": ["The learned potential PET-MAD, first guess at the structure, which DFT may not use (6 atoms): 10 s on 4 vCPUs (AMD EPYC).", "Our DFT code, r²SCAN single point, 12 runs: from 7 s (6 atoms, 378 k-points, light settings) to 65 s (12 atoms, 270 k-points, spin-polarised, light settings) on 4 vCPUs (Intel Xeon), summing to 4.3 min.", "Our DFT code, r²SCAN single point, 2 runs (6 atoms): 6 s (972 k-points) and 8 s (324 k-points, spin-polarised, light settings) on 16 vCPUs.", "Our DFT code, r²SCAN relaxation (6 atoms, 400 k-points, 5 steps): 8 s on 4 vCPUs (AMD EPYC 9R45).", "Our DFT code, r²SCAN single point with band energies (6 atoms, 480 k-points, bands at 358 k-points): 8 s on 4 vCPUs (AMD EPYC 9R05).", "Our DFT code, r²SCAN single point with density of states (6 atoms, 288 k-points, 2,304-point k-mesh for the density of states): 9 s on 4 vCPUs (Intel Xeon 6975P-C).", "Our DFT code, r²SCAN+SOC single point with density of states (6 atoms, 288 k-points, 2,304-point k-mesh for the density of states): 39 s on 16 vCPUs (Intel Xeon).", "Together these used 34 vCPU-minutes."]}}